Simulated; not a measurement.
{"formula": "Ti3Ni12Zn", "space_group": "P4/mmm", "property": "orbital make-up of the electronic states", "method": {"name": "r²SCAN, with Löwdin's projections of the states", "program": "our DFT code", "known_error": "In our tests on 61 crystals, our DFT code and VASP agreed within 0.05 eV on a centre and 1 point on a share nine times in ten, but another choice of orbitals often changes a share by 10 to 60% of itself, and typically moves a centre by 0.1 eV, or by 0.3 for an early metal's d and 0.7 for a metal's p."}, "notes": ["Our DFT code projects the states on free atoms' orbitals, made orthogonal by Löwdin's method, and our own script averages over energy, so counts and shares are approximate.", "A shell's centre is the mean energy of the middle 80% of its filled states, over all its element's atoms, and its marks are the means around their 10% and 90% points. Its count includes its share of the bonds, so a formally empty shell has one too.", "In our tests against measurement (in arXiv:1505.05245 and arXiv:2007.11150), r²SCAN put the d states of Zn and Cd 1.6 to 3.2 eV too high.", "Energies are from the Fermi level, and states are counted down to −12 eV, or −17 for Ti 3d and Zn 3d. A shell may have gaps between its marks, so its centre is a mean and needn't be a level. Weight in a distant band can pull a mark far out, and the centre too.", "Densities of states are of both spins, and are converged to about 5%, except beside narrow peaks and in dips. Those at the Fermi level are averaged over about 0.1 eV, so beside a steep edge they take in its tail.", "The rest of the states lies in shells that aren't named, such as most elements' outer s, or in no orbital, as between the atoms. Most metals' empty p shells aren't projected on, so their neighbours' counts and shares take in part of that weight.", "The remaining notes are on the crystal's structure and ground state.", "r²SCAN can give a metal moments that are too large, or that the real one lacks, and can choose the wrong order."], "caution": "The crystal's structure or ground state is in some doubt; see the notes after the results.", "structure": {"cell": {"a": 3.567, "c": 14.185}, "sites": [["Ti", "1a", 0, 0, 0], ["Ti", "2g", 0, 0, 0.2544], ["Ni", "1c", 0.5, 0.5, 0], ["Ni", "1d", 0.5, 0.5, 0.5], ["Ni", "2h", 0.5, 0.5, 0.2506], ["Ni", "4i", 0, 0.5, 0.1254], ["Ni", "4i", 0, 0.5, 0.3769], ["Zn", "1b", 0, 0, 0.5]], "relaxed_in": "r²SCAN", "starting_structure": "a calculated one from the Alexandria database"}, "values": {"filled_shells": {"Ti 3d": {"electrons_per_atom": 3.0, "centre_eV": -2.79, "lower_mark_eV": -4.6, "upper_mark_eV": -0.9}, "Ni 3d": {"electrons_per_atom": 8.9, "centre_eV": -2.09, "lower_mark_eV": -3.8, "upper_mark_eV": -0.7}, "Zn 3d": {"electrons_per_atom": 10.0, "centre_eV": -7.23, "lower_mark_eV": -7.4, "upper_mark_eV": -6.4}}, "states_at_the_fermi_level_per_eV_per_atom": 0.34, "mean_states_per_eV_per_atom_in_ranges_from_the_fermi_level": {"−1.5 to 0 eV": 1.68, "−0.3 to 0 eV": 0.62, "0 to 0.3 eV": 0.32, "0 to 1.5 eV": 0.86}, "shares_at_the_fermi_level_percent": {"Ni 3d": 77, "Ti 3d": 9, "the rest": 13}, "states_at_the_fermi_level_per_eV_per_atom_of_its_element": {"Ti 3d": 0.17, "Ni 3d": 0.35, "Zn 3d": 0.011}}, "ground_state": {"method": "r²SCAN", "program": "our DFT code", "energy_above_hull_meV_per_atom": 0, "magnetic_order": "ferromagnetic", "kind_of_order_is_decided_in_this_method": false}, "notes_on_the_results": {"notes": ["Within 1.5 eV of the Fermi level the density of states, per eV and atom and averaged over about 0.1 eV, is highest (2.67) at −1.30 eV. Within 1.5 eV of the Fermi level it is lowest (0.095) at +0.45 eV.", "The remaining notes are on the crystal's structure and ground state.", "The magnetic order is undecided, since the lowest states are too close to rank with confidence."]}, "run_times": {"this_property": ["Our DFT code, r²SCAN single point with density of states (16 atoms, 300 k-points, 1,620-point k-mesh for the density of states, spin-polarised): 57 s on 16 vCPUs (AMD EPYC)."]}}